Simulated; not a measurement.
{"formula": "CuCrO2", "space_group": "R-3m", "property": "the electronic and static permittivities, Born charges and optical vibrations at Γ", "method": {"name": "the dielectric response, starting from the crystal as relaxed in r²SCAN+D4", "program": "our DFT code", "run_in": "PBEsol+U", "as_run": ["Perturbation theory here doesn't take r²SCAN+D4 with spin, so the crystal was relaxed again in PBEsol+U, with a U of 2.8 eV on Cr. Its cell is then 0.9% larger, and its gap on the k-mesh is 1.75 eV."], "in_general": "Perturbation theory gives the electronic permittivity and Born charges, without dispersion corrections. Where it can't take the ground state's functional, the crystal is relaxed in another. Harmonic vibrations give the ions' part. Against measurements, r²SCAN's electronic permittivity was typically 5% off (HSE06's 2%), at worst 31% high or 66% low, and the top frequency 3%. Across 120 crystals, r²SCAN's static permittivity was typically 4% off below 20, and 21% above. Our DFT code gives the electrons' response and force constants. A repeat uses VASP. Our own scripts take slopes where VASP gives only forces or Berry phases, impose symmetry and sum rules, find the modes, and apply Gonze and Lee's formulas.", "caveats": ["In our tests on other crystals, without a U, PBEsol's electronic permittivity was typically 10% above measurement, and more at narrow gaps."]}, "notes": ["Our DFT code calculated the response to a field and the vibrations at Γ by perturbation theory in PBEsol+U, for the relaxed crystal, in its magnetic order and averaged over that order's domains."], "values": {"electronic_permittivity": 7.63, "static_permittivity": 10.3, "refractive_index": 2.762, "birefringence": 0.266, "lowest_optical_vibration_at_Γ_in_cm⁻¹": 144, "highest_vibration_at_Γ_without_the_longitudinal_shift_in_cm⁻¹": 690, "highest_vibration_at_Γ_with_the_longitudinal_shift_in_cm⁻¹": 743}, "structure": {"cell": {"a": 2.945, "c": 17.109}, "sites": [["Cu", "3a", 0, 0, 0], ["Cr", "3b", 0, 0, 0.5], ["O", "6c", 0, 0, 0.1072]], "relaxed_in": "r²SCAN+D4", "starting_structure": "a measured one from the Crystallography Open Database"}, "notes_on_the_results": {"notes": ["Perturbation theory here doesn't take r²SCAN+D4 with spin, so the crystal was relaxed again in PBEsol+U, with a U of 2.8 eV on Cr. Its cell is then 0.9% larger, and its gap on the k-mesh is 1.75 eV. In our tests on other crystals, without a U, PBEsol's electronic permittivity was typically 10% above measurement, and more at narrow gaps.", "Electronic permittivity ε∞, with the ions held: 8.11 in the plane of a and b and 6.67 along c, with a mean of 7.63. Well below the gap and above the vibrations, the mean gives a refractive index of 2.762, and the birefringence is 0.266, with the lower index for a field along c.", "Born charges in e, as means over directions: Cu +0.84 (principal values +0.56, +0.56 and +1.38), Cr +3.05 (principal values +1.96, +3.59 and +3.59), O −1.94 (principal values −2.08, −2.08 and −1.67).", "Static permittivity, with the ions free and the cell held: 11.5 in the plane of a and b and 7.78 along c, with a mean of 10.3. Of the 2.65 that the ions add to the mean, 2.28 comes from the vibration at 514 cm⁻¹ (kinetic energy 67% O and 32% Cr) and 0.36 from that at 690 cm⁻¹ (78% O, 11% Cr and 11% Cu). The polar vibrations' mean frequency, weighted by what each adds and taken over inverse squares, is 530 cm⁻¹.", "Optical vibrations at Γ, without the longitudinal shift, in cm⁻¹: 144* (×2), 377*, 453 (×2), 514* (×2), 686, 690*. Those marked * are infrared-active. The lowest one's kinetic energy is 56% Cu, 33% Cr and 11% O, and the highest one's 78% O, 11% Cr and 11% Cu. With the field that a long polar wave brings, the highest frequency in any direction is 743 cm⁻¹."]}, "run_times": {"this_calculation": ["Our DFT code, PBEsol+U single point (16 atoms, 60 k-points, spin-polarised): 46 s on 4 vCPUs (Intel Xeon).", "Our DFT code, PBEsol+U single point (16 atoms, 240 k-points, spin-polarised): 17 s on 16 vCPUs (AMD EPYC).", "Our DFT code, PBEsol+U relaxation (16 atoms, 60 k-points, spin-polarised, 7 steps): 33 s on 16 vCPUs (AMD EPYC).", "Our DFT code, PBEsol+U single point with band energies, 3 runs (16 atoms, 240 k-points, spin-polarised): from 15 s (bands at 27 k-points) to 20 s (bands at 127 k-points) on 16 vCPUs (AMD EPYC), summing to 53 s.", "Our DFT code, PBEsol+U DFPT Γ-point phonons, permittivity and Born charges with their ground state (16 atoms, 90 k-points, 384-point k-mesh for the field's response in a reduced basis, spin-polarised): 8.4 min on 32 vCPUs (Intel Xeon).", "Together these used 5.0 vCPU-hours."]}}